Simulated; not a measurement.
{"formula": "Tl2BaNbBr8", "space_group": "P2/m", "property": "effective masses", "method": {"name": "r²SCAN+rVV10 without spin–orbit coupling or phonons, as the bare bands' conductivity masses, averaged over each edge's carriers at 300 K", "program": "The DFT code and BoltzTraP2 26.3.1", "known_error": "We have no test on magnets or on bands as narrow as its holes', whose masses depend strongly on the functional, and whose real carriers often hop as small polarons."}, "notes": ["A carrier's mass is the harmonic mean over directions.", "The distance to the next band is the least at one k-point, among the states within 0.1 eV of the edge.", "Spin–orbit coupling on its heavy atoms can change the masses markedly.", "The moments are held in their order, which a real crystal may have lost at 300 K. Another order, even of nearly the same energy, can halve or double a heavy mass.", "Values are capped at 50 mₑ. A heavier mass is only rough, and the interpolation's noise can make it far too light.", "The remaining notes are on the crystal's structure and ground state.", "Without a U, the gap in r²SCAN+rVV10 of a compound with moments on an open d shell can be several times too narrow.", "r²SCAN+rVV10 can choose the wrong magnetic order, or give one to a crystal that really has none."], "caution": "Some of these results are doubtful; see the notes after them.", "values": {"electron_mass_mₑ": 2.6, "electron_masses_by_direction_mₑ": {"at 10° from the normal to the bc plane": 1.6, "at 10° from c": 3.0, "along b": 5.3}, "electron_mass_within_layers_mₑ": 3.2, "electron_density_of_states_mass_mₑ": 2.1, "effective_density_of_conduction_states_at_300_K_per_cm3": 7.6e+19, "distance_to_the_next_conduction_band_of_its_spin_eV": 0.1, "hole_mass_mₑ": "over 50", "hole_masses_by_direction_mₑ": {"at 14° from [10−1]": "over 50", "along b": "over 50", "along [101]": "over 50"}, "hole_mass_within_layers_mₑ": "over 50", "hole_density_of_states_mass_mₑ": 17, "effective_density_of_valence_states_at_300_K_per_cm3": 1.7e+21, "distance_to_the_next_valence_band_of_its_spin_eV": 0.69}, "structure": {"cell": {"a": 6.235, "b": 9.147, "c": 8.035, "beta": 112.1}, "sites": [["Tl", "2i", 0, 0.2543, 0], ["Ba", "1g", 0.5, 0, 0.5], ["Nb", "1h", 0.5, 0.5, 0.5], ["Br", "2m", -0.0388, 0, 0.2474], ["Br", "2n", 0.0741, 0.5, 0.3182], ["Br", "4o", 0.4513, 0.2969, 0.716]], "relaxed_in": "r²SCAN+rVV10", "starting_structure": "a calculated one from the Alexandria database"}, "ground_state": {"method": "r²SCAN+rVV10", "program": "dft", "energy_above_hull_meV_per_atom": 93, "magnetic_order": "antiferromagnetic"}, "notes_on_the_results": {"notes": ["Holes: 120 mₑ at 14° from [10−1], 150 along b and 320 along [101], with a harmonic mean of 170. Within the layers the mass runs from 150 mₑ along b to 320 along [101], with a harmonic mean of 200. Their density-of-states mass, with all bands and valleys, is 16.8 mₑ. At the edge's own wavevector, the next band of its spin lies 0.90 eV lower. Among the states within 0.1 eV of the edge, that vertical distance falls to about 0.69 eV.", "The gap of these bands, 0.66 eV, is well under HSE06's, 1.73, so their edges may be other states than the real ones, or have other shapes.", "The magnetic cell is twice as large as the crystal's primitive cell. That folds the bands, so the next band can be the same one, brought from another wavevector.", "The remaining notes are on the crystal's structure and ground state.", "The crystal's relaxation moved far from the starting structure."]}, "run_times": {"this_property": ["r²SCAN+rVV10 single point with band energies, 6 runs (24 atoms, 54 k-points, spin-polarised): from 39 s (bands at 1 k-point) to 4.5 min (bands at 320 k-points) on 16 vCPUs, summing to 13 min.", "BoltzTraP2, band interpolation and Boltzmann transport (24 atoms, 6 bands, 278 irreducible k-points): 3 s on 4 vCPUs (Intel Xeon).", "Together these used 3.4 vCPU-hours."]}}